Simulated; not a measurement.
{"formula": "K3PdH5", "space_group": "P4/mbm", "property": "electronic permittivity and Born charges", "method": {"name": "HSE06 perturbation theory, with the ions held, on the structure from r²SCAN", "program": "dft", "known_error": "In our tests of HSE06 on 19 crystals without moments, the electronic permittivity was typically 2% from the measured one, and at worst 35% too low."}, "notes": ["The indices and the reflectance, at normal incidence, hold well below the gap and above the vibrations, and the polarisability is by Clausius and Mossotti's relation. A single permittivity is a mean over directions, and the single index and the reflectance follow from the mean electronic permittivity. The principal indices are listed lowest first, and the birefringence is their spread.", "Tensors have x along a and y in the plane of a and b, and a Born tensor is that of the atom at its site's listed position, with a row for each direction of the field. An element's sites are numbered in the structure's order.", "The structure's stability wasn't tested in HSE06.", "The remaining notes are on the crystal's structure and ground state.", "The gap in r²SCAN is typically 20 to 30% too narrow, by our tests."], "structure": {"cell": {"a": 7.347, "c": 5.788}, "sites": [["K", "2a", 0, 0, 0], ["K", "4h", 0.1833, 0.6833, 0.5], ["Pd", "2d", 0, 0.5, 0], ["H", "2b", 0, 0, 0.5], ["H", "8k", 0.3869, 0.8869, 0.1987]], "relaxed_in": "r²SCAN", "starting_structure": "a measured one, of the deuterated compound, from the Crystallography Open Database"}, "values": {"electronic_permittivity": 2.94, "refractive_index": 1.71, "principal_refractive_indices": [1.699, 1.699, 1.745], "birefringence": 0.046, "reflectance_below_the_gap": 0.069, "electronic_polarisability_Å3_per_formula_unit": 14.6, "electronic_permittivity_tensor": [[2.89, 0, 0], [0, 2.89, 0], [0, 0, 3.05]], "born_charges_e": [{"site": "K1", "mean": 1.12, "tensor": [[1.22, -0.03, 0], [0.03, 1.22, 0], [0, 0, 0.92]]}, {"site": "K2", "mean": 1.06, "tensor": [[0.98, 0.15, 0], [0.15, 0.98, 0], [0, 0, 1.21]]}, {"site": "Pd", "mean": -0.36, "tensor": [[-0.54, -0.48, 0], [-0.48, -0.54, 0], [0, 0, 0]]}, {"site": "H1", "mean": -1.01, "tensor": [[-0.98, 0.08, 0], [-0.08, -0.98, 0], [0, 0, -1.08]]}, {"site": "H2", "mean": -0.47, "tensor": [[-0.41, -0.12, 0.4], [-0.12, -0.41, 0.4], [0.41, 0.41, -0.57]]}]}, "ground_state": {"method": "r²SCAN", "program": "dft", "energy_above_hull_meV_per_atom": 0, "magnetic_order": "none"}, "run_times": {"this_property": ["HSE06 single point (18 atoms, 8 k-points): 9 s on 16 vCPUs (AMD EPYC).", "HSE06 DFPT permittivity and Born charges with their ground state (18 atoms, 8 k-points, further k-points of its own for the field's response): 32 s on 16 vCPUs (AMD EPYC).", "Together these used 11 vCPU-minutes."]}}